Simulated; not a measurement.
{"formula": "Sb4S3", "space_group": "R-3m", "property": "relaxed structure and formation energy", "method": {"name": "r²SCAN+rVV10", "program": "dft", "known_error": "On layered crystals in our tests, it missed measured formation enthalpies by 0.08 eV per atom and volumes by 1.9% on average. Its competing phases and elements may have used any of our builds. Put on one zero, their energies agreed within 0.13 meV per atom in nine of ten, but about one magnetic run in fifty ended in another state."}, "notes": ["The values with spin–orbit coupling rest on a further run, with no atom moved. All the others leave it out.", "The hull is built from a list of measured and predicted phases of these elements, in the same method. Most of those were relaxed by a learned potential and then loosely by DFT, which in a few left the potential's cell as it was.", "The states at the Fermi level are averaged over about 0.1 eV.", "A label such as Sb1 counts that element's sites, in the structure's order.", "The formation energy is relative to rhombohedral Sb and orthorhombic S₈."], "caution": "Some of these results are doubtful; see the notes after them.", "values": {"formation_energy_eV_per_atom": -0.151, "energy_above_hull_meV_per_atom": 77, "cohesive_energy_eV_per_atom": 3.07, "band_gap_eV": 0.0, "states_at_fermi_level_per_eV_per_atom": 0.09, "unenhanced_sommerfeld_coefficient_mJ_per_K2_per_mol_of_atoms": 0.2, "density_g_per_cm3": 5.23, "volume_Å3_per_atom": 26.45, "magnetic_order": "none", "formation_energy_with_spin_orbit_eV_per_atom": -0.143, "band_gap_with_spin_orbit_eV": 0.0, "states_at_fermi_level_with_spin_orbit_per_eV_per_atom": 0.09, "dimensions_of_bonding": 2, "is_polar": false, "nearest_neighbours_Å": {"Sb–S": 2.68, "Sb–Sb": 2.84}, "neighbours": {"Sb1 and Sb3": "6 S at 2.68 to 2.92 Å [SbS₆ octahedron, angles 87 to 97°]", "Sb2 and Sb4": "3 Sb at 2.84 Å [trigonal pyramid]", "S1 and S2": "3 Sb at 2.68 to 2.71 Å", "S3": "6 Sb (3 at 2.88 and 3 at 2.92 Å)"}, "lowest_mixture_of_other_formulas": [{"formula": "Sb2S3", "space_group": "Pnma", "share_of_atoms": 0.714, "formation_energy_eV_per_atom": -0.319, "structure_is_from": "the Materials Project"}, {"formula": "Sb", "share_of_atoms": 0.286}], "energy_above_that_mixture_meV_per_atom": 77}, "structure": {"cell": {"a": 4.022, "c": 79.321}, "sites": [["Sb", "6c", 0, 0, 0.0342], ["Sb", "6c", 0, 0, 0.1834], ["Sb", "6c", 0, 0, 0.2554], ["Sb", "6c", 0, 0, 0.4627], ["S", "6c", 0, 0, 0.0954], ["S", "6c", 0, 0, 0.3161], ["S", "6c", 0, 0, 0.3898]], "relaxed_in": "r²SCAN+rVV10", "before_relaxation": {"source": "a guess, made by putting other elements into another crystal's structure, and relaxing or resizing it with learned potentials", "space_group": "R-3m", "cell": {"a": 4.002, "c": 83.25}, "sites": [["Sb", "6c", 0, 0, 0.0341], ["Sb", "6c", 0, 0, 0.1846], ["Sb", "6c", 0, 0, 0.2565], ["Sb", "6c", 0, 0, 0.462], ["S", "6c", 0, 0, 0.0933], ["S", "6c", 0, 0, 0.3155], ["S", "6c", 0, 0, 0.3891]]}}, "notes_on_the_results": {"notes": ["DFT reaches this structure both by itself and after a learned potential has taken the relaxation's first steps. No distortion of lower symmetry was looked for, except any that an order of spins or orbitals brings, so the crystal may be unstable against one.", "Through their 6 S, Sb1 and Sb3 each share edges with 9 Sb, and corners with 3 Sb (Sb–S–Sb 179°).", "The strongest bonds, judged by their lengths, form layers, and the shortest contact between those is Sb–Sb at 3.53 Å.", "Learned potentials relaxed some other structures of this formula and put them higher, and DFT didn't calculate them, so one may still be lower.", "No moments survive from a start with parallel spins.", "It has no gap, as the valence and conduction bands overlap, by at least 0.60 eV.", "With spin–orbit coupling it has no gap, as the valence and conduction bands overlap by at least 0.39 eV. Without it there is none, as they overlap by at least 0.60 eV. The two overlaps come from different k-points, so a change in them needn't all be the coupling's."]}, "run_times": {"relaxation_and_ground_state": ["The learned potential PET-MAD, first guess at the structure, which DFT may not use (14 atoms): 13 s on 4 vCPUs (AMD EPYC).", "r²SCAN+rVV10 single point, 3 runs (14 atoms): from 8 s (100 k-points, light settings) to 16 s (49 k-points, spin-polarised) on 4 vCPUs (AMD EPYC), summing to 38 s.", "r²SCAN+rVV10 single point (14 atoms, 100 k-points, spin-polarised, light settings): 7 s on 16 vCPUs (AMD EPYC).", "r²SCAN+rVV10 relaxation, 4 runs (14 atoms): from 6 s (49 k-points, 8 steps) to 17 s (100 k-points, 11 steps) on 16 vCPUs (AMD EPYC), summing to 46 s.", "r²SCAN+rVV10 single point with band energies, 4 runs (14 atoms, 169 k-points): from 8 s (bands at 18 k-points) to 29 s (bands at 268 k-points) on 16 vCPUs (AMD EPYC), summing to 54 s.", "r²SCAN+rVV10 single point with density of states (14 atoms, 49 k-points, 392-point k-mesh for the density of states): 6 s on 16 vCPUs (AMD EPYC).", "r²SCAN+rVV10+SOC single point with density of states (14 atoms, 49 k-points, 392-point k-mesh for the density of states): 19 s on 16 vCPUs (AMD EPYC).", "r²SCAN+rVV10+SOC single point with band energies (14 atoms, 49 k-points, bands at 10 k-points): 12 s on 16 vCPUs (AMD EPYC).", "Together these used 42 vCPU-minutes."]}}